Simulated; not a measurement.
{"material": "amorphous Ge₂₇Se₂₆Te₂₆S₂₁", "nominal_atomic_percent": {"Ge": 27.0, "S": 21.0, "Se": 26.0, "Te": 26.0}, "how_its_cells_were_made": "A learned potential (a NEP) cooled 6 melts of about 100 atoms (starting temperature 1200 K) at 0.7 K/ps, under 0.3 GPa, and another, PET-MAD, annealed them. VASP, in r²SCAN+rVV10 without spin, then relaxed each glass's atoms and volume at 0 K. The melts were cooled under a load, which was chosen to bring six trial glasses near their measured densities. So fast a quench leaves more disorder than a real glass has, and the composition may really crystallise or unmix.", "cell": "Number 5 of 6. One cell's values scatter about the glass's.", "atoms_in_the_cell": {"Ge": 27, "S": 21, "Se": 26, "Te": 26}, "structure": {"method": "A learned potential's quench, last relaxed in r²SCAN+rVV10 by our DFT code.", "cubic_cell_side_angstrom": 14.559, "positions_angstrom": {"Ge": [[5.15, 8.69, 5.57], [13.35, 5.88, 8.24], [11.36, 4.01, 10.7], [1.64, 7.63, 9.35], [5.5, 2.55, 2.17], [6.26, 6.36, 7.88], [13.48, 2.78, 12.35], [8.64, 8.3, 10.25], [0.39, 11.76, 8.06], [1.99, 0.83, 12.17], [4.45, 5.36, 9.43], [7.59, 4.7, 10.44], [2.81, 0.36, 3.0], [5.33, 13.93, 11.91], [4.52, 11.63, 14.49], [8.56, 1.32, 3.73], [12.19, 4.87, 4.96], [7.34, 11.61, 5.15], [9.57, 7.22, 1.92], [4.21, 11.49, 3.44], [1.87, 5.02, 7.06], [12.46, 7.78, 0.83], [2.38, 3.22, 3.89], [6.94, 10.14, 8.27], [13.42, 14.21, 14.02], [11.39, 1.28, 4.62], [3.16, 13.69, 9.27]], "S": [[1.34, 4.92, 4.89], [7.85, 11.91, 7.33], [2.23, 7.22, 7.24], [9.46, 0.86, 5.72], [0.19, 9.88, 6.84], [4.14, 1.17, 12.58], [0.53, 10.87, 10.16], [4.66, 0.52, 1.76], [1.43, 0.33, 10.06], [7.22, 6.81, 11.13], [12.47, 2.08, 10.46], [5.71, 11.18, 1.87], [11.37, 8.27, 2.76], [12.64, 1.75, 14.15], [7.96, 8.76, 1.53], [2.38, 12.63, 7.46], [2.23, 9.74, 9.95], [10.45, 2.22, 2.82], [2.96, 6.43, 10.7], [0.29, 4.24, 8.44], [12.66, 4.86, 12.31]], "Se": [[5.44, 6.32, 5.64], [6.75, 2.72, 4.2], [3.17, 1.38, 5.17], [6.53, 12.96, 13.64], [8.18, 8.07, 7.8], [7.96, 14.01, 2.41], [13.29, 6.73, 6.04], [3.3, 9.39, 4.27], [4.72, 9.61, 7.74], [7.44, 10.38, 10.54], [3.96, 12.26, 10.96], [1.24, 3.07, 12.38], [7.24, 9.29, 4.68], [13.06, 9.7, 14.09], [10.56, 6.63, 14.39], [7.76, 4.5, 8.08], [9.21, 3.41, 11.57], [4.05, 4.39, 2.63], [1.23, 13.93, 13.89], [2.18, 12.61, 2.87], [3.68, 3.74, 7.83], [11.11, 5.26, 8.71], [8.57, 5.44, 3.07], [5.25, 12.72, 5.16], [5.44, 3.94, 11.07], [13.89, 7.56, 9.81]], "Te": [[13.46, 13.84, 7.68], [14.52, 6.43, 1.65], [9.38, 12.34, 3.73], [10.87, 8.56, 11.28], [7.06, 0.04, 10.13], [9.72, 5.55, 5.36], [4.35, 7.37, 0.47], [13.74, 10.33, 4.76], [12.43, 12.89, 1.53], [5.12, 0.55, 8.27], [12.98, 13.83, 4.05], [11.25, 10.35, 8.21], [9.63, 11.27, 14.53], [6.91, 2.95, 0.04], [8.42, 8.87, 13.68], [12.95, 2.65, 6.13], [2.19, 9.18, 1.12], [0.9, 1.94, 2.2], [5.39, 9.18, 13.22], [12.73, 4.48, 2.4], [9.95, 12.93, 12.39], [6.99, 5.66, 0.33], [11.05, 9.85, 5.53], [0.81, 9.09, 13.27], [12.65, 12.86, 11.95], [10.86, 13.06, 8.25]]}}, "density": {"method": "The volume that VASP's r²SCAN+rVV10 gave after the learned potential's quench.", "known_error": "It was about 4% under the measured density in 32 chalcogenide glasses and films.", "g_per_cm3": 4.31}, "thermal_conductivity": {"method": "Calculated by the harmonic theory of Allen and Feldman, in r²SCAN+rVV10 without spin, by our plane-wave PAW DFT code. That relaxed the cell's atoms again at its volume, to 0.003 eV/Å, and found its force constants by perturbation theory, at 300 eV and Γ. They were interpolated to 4×4×4 wavevectors, with the long-ranged forces of the Born charges. A mode's diffusivity sums its couplings to the others by the heat flux, and we gave that sum's delta function a Gaussian's standard deviation of 0.42 meV, which is four spacings of the lower half of the modes. The modes have Bose–Einstein statistics, and the structure is frozen at every temperature. Anharmonicity, the long free paths of sound waves, any electrons' heat and a film's interfaces are left out.", "known_error": "It usually reads low, and it failed its check on changes. For about 35 chalcogenide glasses and films at room temperature, it gave a median of about 0.75 of the measured value, and 0.6 to 1.15 for eight in ten. Most bulk selenides read about 0.7, as did Ge₂Sb₂Te₅, the best-measured film, while one laboratory's films and two Te-rich glasses mostly read high. It followed the changes among bulk Ge–Ga–Se glasses, but among like tellurides it did worse than assuming none. Other temperatures are unchecked, and many such glasses soften or crystallise below 600 K.", "at_300_k_w_per_m_k": 0.124, "along_x_y_and_z_at_300_k_w_per_m_k": [0.145, 0.118, 0.107], "by_temperature_w_per_m_k": {"100 K": 0.112, "150 K": 0.118, "200 K": 0.121, "250 K": 0.123, "300 K": 0.124, "400 K": 0.125, "500 K": 0.125, "600 K": 0.125}}, "dielectric_response": {"method": "Perturbation theory in r²SCAN+rVV10 by our DFT code, on one shifted k-point, with the ions' part from the harmonic modes at Γ. One soft mode can dominate that part in a cell.", "known_error": "These weren't checked against measurements, and defect levels in a quenched cell's gap can inflate them. In 99 chalcogenide cells the electronic constant was a median 6% above that of a method in VASP, and the static one 9%. In this cell, the program warned that the k-points may be too few for this response.", "electronic_dielectric_constant": 8.34, "static_dielectric_constant": 13.5, "mean_born_charges_e": {"Ge": 2.52, "S": -1.53, "Se": -1.2, "Te": -0.17}}, "run_times": ["r²SCAN+rVV10 relaxation, perturbation theory with a field and Allen–Feldman sums in our DFT code (100 atoms): 966 s on 16 vCPUs (AMD EPYC)."]}